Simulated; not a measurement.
{"formula": "Nb2NiPd", "space_group": "P4/mmm", "property": "Bader charges", "method": {"name": "r²SCAN, with Bader's analysis of the density", "program": "our DFT code", "known_error": "In our tests on over 100 crystals, our DFT code's and VASP's mean charges of an element differed by 0.01 e in the median, and by about 0.3 e at most, in perchlorates, where our DFT code's match a calculation with all the electrons."}, "notes": ["A Bader charge is not an oxidation state: in a salt it's usually smaller, and in an alloy it also counts how the atoms share the space.", "Our own script averages the atoms' charges, and gives any maximum of the density on a bond between two like atoms of a non-metal or metalloid to those atoms.", "Electrons between the atoms, as in an electride, count as an atom's unless the density has a maximum there."], "values": {"mean_charges_e": {"Nb": 0.83, "Ni": -0.6, "Pd": -1.07}, "mean_basin_volumes_Å3": {"Nb": 14.3, "Ni": 13.9, "Pd": 17.9}}, "structure": {"cell": {"a": 3.886, "c": 4}, "sites": [["Nb", "2e", 0, 0.5, 0.5], ["Ni", "1a", 0, 0, 0], ["Pd", "1c", 0.5, 0.5, 0]], "relaxed_in": "r²SCAN", "starting_structure": "a calculated one from the Alexandria database"}, "ground_state": {"method": "r²SCAN", "program": "our DFT code", "energy_above_hull_meV_per_atom": 88, "magnetic_order": "none"}, "run_times": {"this_property": ["Our DFT code, r²SCAN single point with Bader charges (4 atoms, 3,528 k-points): 23 s on 4 vCPUs (Intel Xeon)."]}}